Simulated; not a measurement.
{"material": "Cu(001) on TiC(110) (rock salt structure)", "family": "metal films on conducting carbides and nitrides", "design": {"metal": "Cu(001)", "substrate": "TiC(110)"}, "interface": "Cu(001) on TiC(110) (rock salt structure)", "metal_structure": "fcc", "model": "A clean film on a clean face, at 0 K. It is strained to a common cell with at least six of its atoms to a layer, and never to a smaller one or a multiple of that, even where the two lattices match, so it usually meets the face at many different sites. The work of adhesion is the work to part them, or twice the metal's surface energy if that is less. The contact angle follows from it by the Young–Dupré equation.", "method": "r²SCAN+rVV10 with PAW at 450 eV, in the DFT code. The learned potential PET-MAD searched for the face's reconstruction and the film's placing, and DFT relaxed the lowest that it found, with the ceramic's lower half held and the film's outer layers rigid. There is no dipole correction. The ceramic's surface energy is that of the lowest reconstruction that PET-MAD found in short searches of the face's smallest cell and of larger ones, by r²SCAN+rVV10, with its own PAW datasets and a smooth cutoff centred on 390 eV. It was relaxed on the slab's top, and the underside's share was taken off, so that the value is for a slab with it on both faces. A longer search might lower it. Each material's crystal, the ceramic's surface energy, the metal's and an insulator's band edges were calculated once beforehand, and aren't among this design's timed runs. The crystals and edges are from the DFT code, and a surface energy whose method isn't given above is from the DFT code.", "check_against_measurements": {"summary": "The work of adhesion was compared with published wetting, mostly read at second hand (Samsonov 1980, Xiao 1996, Nicholas 1998, Frage 2002, and others). Nearly all is of liquid drops, whose works were divided by 0.78, the median ratio of the liquids' measured tensions to the calculated surface energies. Only six pairs on these crystals were scored, too few for a verdict. Changes between Ag, Cu, Co and Ni on TiN were 0.89 J/m² off, against 1.68 for predicting none. The one change of substrate was 2.7 J/m² off, against a single doubtful angle for Co on ZrN, so the least change is supported only for a change of metal. On TiN and TiC, Ag, Cu, Co and Sn came out 0.5 to 1.2 J/m² too high. Pairs that reacted in the laboratory or were disputed were left out, though some are allowed here, such as Co on TiC. The angle was not scored, and the height is unchecked. Those six are all on the rock salt structure. Two that were found later, Cu on Mo₂C and Ag on Ti₂SnC, were missed by 0.1 and 0.2 J/m². The second was calculated to wet fully, so its value is just twice silver's surface energy. The other structures are unchecked, as are films of Sb, Bi and compounds.", "properties": {"work of adhesion": {"bar": "missed, with an error in a change of 1.30 J/m² where at most 0.45 was allowed, on 4 independent changes where 8 were needed", "least_change_taken_as_resolved": "1.5 J/m²"}}}, "caution": "Some of these results are doubtful; see the notes after them.", "work_of_adhesion_J_per_m2": null, "work_to_part_J_per_m2": null, "work_to_part_before_sides_relax_J_per_m2": null, "work_to_part_by_PET_MAD_J_per_m2": null, "given_back_as_sides_relax_J_per_m2": null, "contact_angle_degrees": null, "metal_surface_energy_J_per_m2": 2.02, "ceramic_surface_energy_mean_of_both_faces_J_per_m2": 3.45, "first_layer_above_highest_ceramic_atom_angstrom": 1.53, "first_layer_to_nearest_ceramic_atom": {"Cu–C": {"least_angstrom": 1.96, "mean_angstrom": 2.33, "film_atoms": 6, "film_atoms_near_the_least": 4, "near_means_within_angstrom": 0.35}, "Cu–Ti": {"least_angstrom": 2.39, "mean_angstrom": 2.59, "film_atoms": 6, "film_atoms_near_the_least": 4, "near_means_within_angstrom": 0.35}}, "in_the_top_angstrom_of_a_cell_of_the_bare_face": "1 C and 1 Ti, for the reconstruction under the film", "area_angstrom2": 39.6, "film_principal_strains": [0.0509, -0.0092], "angle_as_laid_between_film_shortest_in_plane_bond_and_face_shortest_repeat_degrees": 35.3, "k_mesh": [5, 4, 1], "structure_relaxed_by_PET_MAD": {"cell_angstrom": [[3.055, 4.321, 0.0], [-6.111, 4.321, 0.0], [0.0, 0.0, 25.919]], "elements": ["C", "C", "C", "Ti", "Ti", "Ti", "C", "C", "C", "Ti", "Ti", "Ti", "C", "C", "C", "Ti", "Ti", "Ti", "C", "C", "C", "Ti", "Ti", "Ti", "C", "C", "C", "Ti", "Ti", "Ti", "C", "C", "C", "Ti", "Ti", "Ti", "Cu", "Cu", "Cu", "Cu", "Cu", "Cu", "Cu", "Cu", "Cu", "Cu", "Cu", "Cu", "Cu", "Cu", "Cu", "Cu", "Cu", "Cu", "Cu", "Cu", "Cu", "Cu", "Cu", "Cu"], "positions_angstrom": [[-3.056, 6.483, 5.5], [-0.001, 2.162, 5.5], [-3.056, 2.162, 5.5], [-3.055, 4.32, 5.62], [-6.11, 4.32, 5.62], [0.001, 4.32, 5.62], [-1.527, 4.321, 6.951], [-4.583, 4.321, 6.951], [1.528, 4.321, 6.951], [-1.528, 6.481, 6.975], [1.527, 2.16, 6.975], [-1.528, 2.16, 6.975], [-3.055, 6.481, 8.559], [0.0, 2.16, 8.559], [-3.055, 2.16, 8.559], [-3.055, 4.321, 8.559], [0.0, 0.0, 8.559], [0.0, 4.321, 8.559], [-1.536, 4.32, 10.088], [-4.577, 4.319, 10.096], [1.531, 4.319, 10.079], [-1.531, 6.486, 10.049], [1.528, 2.157, 10.045], [-1.53, 2.161, 10.043], [-3.063, 6.473, 11.65], [-0.008, 2.154, 11.642], [-3.061, 2.166, 11.643], [-3.059, 4.323, 11.658], [-0.008, -0.003, 11.64], [-0.012, 4.316, 11.62], [-1.499, 4.32, 13.203], [-4.595, 4.345, 13.328], [1.543, 4.312, 13.144], [-1.53, 6.478, 12.985], [-4.605, 6.502, 12.981], [-1.535, 2.14, 12.982], [-2.947, 4.117, 14.56], [-0.881, 2.519, 15.335], [-4.806, 5.643, 15.27], [-1.415, 6.321, 15.393], [0.097, 4.545, 14.448], [-3.208, 8.198, 14.549], [-3.152, 5.954, 16.939], [-1.164, 4.427, 16.858], [0.98, 3.152, 16.814], [-4.632, 3.81, 16.893], [-2.646, 2.273, 16.899], [-0.593, 0.796, 16.902], [-2.891, 4.12, 18.638], [-0.854, 2.68, 18.638], [-4.928, 5.561, 18.638], [-1.363, 6.281, 18.638], [0.674, 4.84, 18.638], [-3.4, 7.721, 18.638], [-3.145, 5.921, 20.419], [-1.109, 4.48, 20.419], [0.928, 3.04, 20.419], [-4.673, 3.76, 20.419], [-2.636, 2.32, 20.419], [-0.599, 0.88, 20.419]]}, "structure_relaxed_by_DFT": {"cell_angstrom": [[3.055, 4.321, 0.0], [-6.111, 4.321, 0.0], [0.0, 0.0, 25.919]], "elements": ["C", "C", "C", "Ti", "Ti", "Ti", "C", "C", "C", "Ti", "Ti", "Ti", "C", "C", "C", "Ti", "Ti", "Ti", "C", "C", "C", "Ti", "Ti", "Ti", "C", "C", "C", "Ti", "Ti", "Ti", "C", "C", "C", "Ti", "Ti", "Ti", "Cu", "Cu", "Cu", "Cu", "Cu", "Cu", "Cu", "Cu", "Cu", "Cu", "Cu", "Cu", "Cu", "Cu", "Cu", "Cu", "Cu", "Cu", "Cu", "Cu", "Cu", "Cu", "Cu", "Cu"], "positions_angstrom": [[-3.056, 6.483, 5.5], [-0.001, 2.162, 5.5], [-3.056, 2.162, 5.5], [-3.055, 4.32, 5.62], [-6.11, 4.32, 5.62], [0.001, 4.32, 5.62], [-1.527, 4.321, 6.951], [-4.583, 4.321, 6.951], [1.528, 4.321, 6.951], [-1.528, 6.481, 6.975], [1.527, 2.16, 6.975], [-1.528, 2.16, 6.975], [-3.055, 6.481, 8.559], [0.0, 2.16, 8.559], [-3.055, 2.16, 8.559], [-3.055, 4.321, 8.559], [0.0, 0.0, 8.559], [0.0, 4.321, 8.559], [-1.536, 4.327, 10.064], [-4.579, 4.328, 10.07], [1.532, 4.327, 10.054], [-1.531, 6.492, 10.01], [1.524, 2.158, 10.002], [-1.532, 2.167, 10.001], [-3.064, 6.488, 11.626], [-0.013, 2.167, 11.61], [-3.065, 2.182, 11.619], [-3.058, 4.336, 11.608], [-0.022, 0.012, 11.59], [-0.014, 4.33, 11.573], [-1.494, 4.341, 13.155], [-4.601, 4.382, 13.357], [1.546, 4.323, 13.105], [-1.534, 6.498, 12.966], [-4.613, 6.531, 12.952], [-1.537, 2.152, 12.961], [-2.894, 4.05, 14.547], [-0.827, 2.506, 15.281], [-4.775, 5.556, 15.169], [-1.408, 6.312, 15.347], [0.099, 4.57, 14.411], [-3.262, 8.146, 14.561], [-3.142, 5.923, 16.842], [-1.12, 4.418, 16.788], [1.033, 3.125, 16.694], [-4.634, 3.787, 16.835], [-2.626, 2.276, 16.795], [-0.571, 0.801, 16.831], [-2.87, 4.11, 18.522], [-0.833, 2.67, 18.522], [-4.907, 5.55, 18.522], [-1.343, 6.27, 18.522], [0.694, 4.83, 18.522], [-3.38, 7.711, 18.522], [-3.125, 5.91, 20.302], [-1.088, 4.47, 20.302], [0.949, 3.03, 20.302], [-4.653, 3.75, 20.302], [-2.616, 2.31, 20.302], [-0.579, 0.869, 20.302]]}, "notes_on_the_results": {"warnings": ["The ceramic's top, from which the height is taken, is at its highest C, and 0.28 Å above the bare face's. Of the atoms in its outer 1 Å, 1 of 3 C has risen by 0.29 Å. The rest have kept their heights within 0.1 Å.", "The film wasn't laid on the reconstruction whose surface energy is given, but on a costlier one. On the lower one its height, its structure and any barrier could differ a good deal."], "why_null": "Values of work_of_adhesion_J_per_m2, work_to_part_J_per_m2, work_to_part_before_sides_relax_J_per_m2, work_to_part_by_PET_MAD_J_per_m2, given_back_as_sides_relax_J_per_m2 and contact_angle_degrees that aren't known to be sound are left out."}, "run_times": ["search of a film's placings with PET-MAD (60 atoms): 43 s on 16 vCPUs (Intel Xeon).", "r²SCAN+rVV10 relaxation of a slab, 5 runs (24 to 60 atoms): 57 to 370 s each on 16 vCPUs (AMD EPYC, Intel Xeon)."]}